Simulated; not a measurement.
{"title": "Selective deposition: a molecule's loss from a full layer of butanal on bare W(110), by H₂O [water]", "notation": "A star marks what is bound to the surface. Where an atom or a bond is called the face's, it may be the layer's.", "scope": "Only a few sorts of loss were searched, and “the by-product” is whatever leaves the layer. The co-reactant has to react within the layer. Any that splits elsewhere on the metal and diffuses in is left out. No other isomer of what leaves was searched.", "series": [{"series": "Selective deposition: a molecule's loss from a layer of butanal on each surface, by H₂O [water]", "what_changes": "the surface"}, {"series": "Selective deposition: a molecule's loss from a layer of each inhibitor on bare W(110), by H₂O [water]", "what_changes": "the inhibitor"}, {"series": "Selective deposition: a molecule's loss from a layer of butanal on bare W(110), by each co-reactant", "what_changes": "the co-reactant"}], "method": {"slab": "The slab was cut from the bulk crystal, with 4 atomic layers. The lowest 2 are held at the bulk's places. Its pattern was then repeated in a wider cell. It carries a layer of C₄H₇O from butanal, held by O–W and C–W bonds (butanal → C₄H₇O* + ½ H₂), with 6 in the cell, or 4.0 per nm². Learned potentials proposed that packing, and it's full by our own criterion. For each sort of loss up to three molecules were tried, from the half that the potential finds better held (or the nearest pairs, for a disulfide), and the easiest is given. A weaker one may go sooner, and the last ones later. For this record DFT relaxed all but the 42 held atoms of the slab's 156 (W₈₄C₂₄H₄₂O₆), in a periodic cell of 12.94 by 12.94 Å at 118° (1.48 nm²) that is 27.5 Å high.", "dft": "Plane-wave PAW DFT, with a cutoff of 540 eV (around which the plane waves fade out), a 2×2 mesh of k-points shifted from Γ by 0.5 and 0.5 of a step, Gaussian smearing of 0.2 eV and a dipole correction. Each gas is one molecule in a box, at the same cutoff. Structures were converged on r²SCAN+rVV10's own forces, to 0.03 eV/Å unless a doubt says otherwise, by our optimiser, in which a learned potential only chooses the next point. Each energy is then a single point with a search for lower electronic states, magnetic ones included. The values in optB88-vdW, rev-vdW-DF2 and RPBE are such single points on r²SCAN+rVV10's structures, and not those methods' own minima or saddles. RPBE has no dispersion term, so can put a state that dispersion binds, as it does a large adsorbed molecule, far too high.", "search_for_poses": "The bound state is the lowest unreacted one that the searches for reactions met, so only places near the reacting sites were tried.", "search_for_reactions": "The sorts of reaction were chosen by rule, from the molecule's groups and the face's sites. Each was searched with the potential PET-MAD (PET-MAD-S 1.6, learned from r²SCAN without spin), with D3(BJ) added, from many docked starts at a few sites of each kind, by climbing from half-made bonds and by driving them. DFT followed the likeliest paths of the likeliest sorts, going by their tops and by how firmly their products are held. A product is its own path's, and a lower one may lie at another site. A saddle has a negative curvature in DFT, and was followed down on both sides. No barrier was searched for between the gas, the bound state and a path's own start. A lower path, or another reaction altogether, may exist.", "warnings": "The optimiser's points go through the program's interface for dynamics, which can warn of a trajectory's energy whenever the search jumps to an unrelated structure. A real change of electronic state at a given structure shows against its single point, and is then listed as a doubt.", "states": "All of these are r²SCAN+rVV10's, unless a key names another method. An atom's number is its place in the cell, and a bonded neighbour is any atom within about 1.3 times the sum of the covalent radii, which at a saddle can be a mere contact. Energies count from the surface before the step, with any arriving gas far away. An imaginary wavenumber is from DFT's curvature along a direction that the optimiser's model gave, so its size is a lower limit. Where a molecule has no bound empty level, its LUMO is a state of its box. A d band's centre is taken from 10 eV below the Fermi level to 5 eV above. The dipole is the whole cell's, and is positive where its positive end is on top. Lists of vibrations hold the other atoms still, and so can give a smaller imaginary one. Positions are those of the molecule and the atoms that hold it, with the vacuum along +z."}, "known_errors": ["This method's transition states missed our check against measurements: r²SCAN+rVV10 put 18 of 19, mostly of small molecules on silicon and metals, lower against the gas than experiments do, and was off by 0.38 eV on average (76% of their mean size, or 3.7 decades in a rate at 250 °C), and rev-vdW-DF2 by 0.30 eV (59%). A second check judged r²SCAN+rVV10's mean errors by pass marks that we fixed beforehand. Its measurements are mostly of small molecules, and its desorptions mostly of weakly bound ones, near 200 K. The 55 free-energy barriers to desorption from metals were 22% off, mostly too high, which passes, but is no better than guessing one value for all (rev-vdW-DF2 was 30% off, mostly too low, and misses). Without Au and Ag r²SCAN+rVV10's error is 32%, which would miss. The 31 on bare oxides and graphite were 18% off, which passes (rev-vdW-DF2 was 29% off, and misses). The 20 prefactors of desorption were 1.5 decades off, mostly too high, which only just passes, but is no better than guessing one value for all. The 16 free-energy barriers to a first reaction on metals were 26% off, mostly too low, which misses (rev-vdW-DF2 was 26% off, mostly too low, and misses). The 14 free-energy barriers to a layer's decomposition on metals were 51% off, mostly too high, which misses, and is no better than guessing one value for all (rev-vdW-DF2 was 50% off, and misses). The worst was four times too high, in a perfect layer that left its fragments no free site, and 3 more layers gave no value. The 10 chances that a precursor reacts at a collision were 4.2 decades off, too high in 8, which misses, and is no better than guessing one value for all (rev-vdW-DF2 was 4.0 decades off, too high in 8, and misses). About half of those references are our estimates from the dose that saturates a face, whereas the calculation is for its best site. The 12 chances that H₂ or CH₄ reacts at a collision with a metal were 1.6 decades off, too high in 12, which passes (rev-vdW-DF2 was 1.0 decades off, too high in 10, and passes). The 43 full layers' densities were 27% off, which misses. On metals the outcome was right for 42 of 43 molecules that react on heating, and 18 of 27 that leave whole, which misses. Another 5 of its slowest cases hadn't ended. No rate was checked for a precursor of Mo, Ru or Hf, on a native oxide, or for any precursor on a layer.", "Outside the rates, energies are electronic ones, extrapolated to no smearing, with no zero-point, thermal or entropy terms and no spin–orbit coupling. They hold for this slab and coverage, and the slab's size wasn't varied for this case.", "The layer is one small, perfect patch, and its neighbours' rearranging adds noise to every energy. A molecule beside a gap, a step or an earlier loss may go much sooner. One that has made further bonds to the face or to its neighbours, which this layer leaves out, may go much later.", "These are calculated steps on ideal slabs, and no forecast of whether or where a film grows, even where the methods agree. A rule that we built on such steps called 22 of 50 published cases of selective deposition rightly (44%), where always saying “no selectivity” gets 25."], "doubts": ["Some of these results are doubtful; see the notes after them."], "binding": {"value": {"quantity": "adsorption energy, which is negative where it binds. With its sign turned it's the barrier to desorption, if none lies in the way of adsorption", "eV": {"r²SCAN+rVV10": -0.81, "optB88-vdW": -0.64, "rev-vdW-DF2": -0.63, "RPBE": 0.15}, "agreement": "The slab's 3 methods with dispersion agree on the sign, and span 0.18 eV, or 22% of r²SCAN+rVV10's value. RPBE, without dispersion, has the opposite sign to r²SCAN+rVV10."}, "held_by": "1 bond between its O and the face's W and 2 hydrogen bonds between its H and the face's O", "shortest_distances_Å": {"its O to the face's W": 2.19, "its H to the face's O": 1.48}, "its_most_stretched_bond": "O–H, by 6%", "states": {"the surface alone": {"bonded_neighbours_Å": {"W67": "10 W at 2.61 to 3.18", "O101": "C100 1.39, W66 1.97"}, "bader_charges_e": {"W67": 0.01, "O101": -1.1}, "work_function_eV": 3.83, "d_band_centres_from_the_fermi_level_eV": {"W67": -0.28}, "dipole_e_Å": 0.98}, "the free molecule": {"bonded_neighbours_Å": {"O157": "H158 0.96, H159 0.96", "H159": "O157 0.96"}, "bader_charges_e": {"O157": -1.13, "H159": 0.57}, "homo_lumo_gap_eV": {"r²SCAN+rVV10": 7.22}}, "the bound molecule": {"bonded_neighbours_Å": {"W67": "O157 2.19, 10 W at 2.68 to 3.26", "O101": "C100 1.40, W66 2.04", "O157": "H158 0.98, H159 1.02, W67 2.19", "H159": "O157 1.02"}, "bader_charges_e": {"W67": 0.28, "O101": -1.15, "O157": -1.25, "H159": 0.65, "sum over the atoms from the gas": 0.02}, "work_function_eV": 3.76, "dipole_e_Å": 1.04}}, "vibrations": {"method": "r²SCAN+rVV10, harmonic, with imaginary wavenumbers written as negative", "moving_atoms": "H4O3", "zero_point_energy_less_the_reactants_eV": 0.13, "wavenumbers_per_cm": [3519, 3040, 2595, 2555, 1641, 1202, 1180, 1168, 1045, 1012, 859, 694, 666, 647, 522, 505, 448, 351, 289, 265, 189]}, "positions_Å": "W66 5.39 -3.33 12.70; W67 5.27 -0.58 12.68; C100 7.17 -3.44 14.41; O101 5.80 -3.29 14.70; O157 5.54 -0.83 14.84; H158 6.38 -0.41 15.09; H159 5.64 -1.84 14.97"}, "reactions": [{"sort": "the group's replacement by the co-reactant", "equation": "C₄H₇O* + H₂O → butanal + OH*", "reacting_bonds": {"where_the_path's_search_began": "at a W atom bonded to two C and ten W, for the second molecule that was tried", "bonds_to_form": ["H158–C111"], "bonds_to_break": ["O157–H158"], "pairs_that_the_search_drew_together": ["O157–W75"], "bonds_free_to_break_or_stay": ["C111–W75", "C112–W72", "C112–W75", "C112–W76", "O113–W72"]}, "outcome": "One saddle was found on the path.", "doubts": ["Some of these results are doubtful; see the notes after them."], "values": [{"quantity": "barrier, from the bound molecule to the highest saddle", "eV": {"r²SCAN+rVV10": 1.45, "optB88-vdW": 1.39, "rev-vdW-DF2": 1.39, "RPBE": 1.45}, "agreement": "The slab's 3 methods with dispersion span 0.06 eV, or 4% of r²SCAN+rVV10's value."}, {"quantity": "energy of the highest saddle, from the reactants apart", "eV": {"r²SCAN+rVV10": 0.64, "optB88-vdW": 0.74, "rev-vdW-DF2": 0.76, "RPBE": 1.6}, "agreement": "The slab's 3 methods with dispersion agree on the sign, and span 0.12 eV, or 19% of r²SCAN+rVV10's value. RPBE, without dispersion, has the same sign as r²SCAN+rVV10."}, {"quantity": "reaction energy with all the products on the surface, from the reactants apart", "eV": {"r²SCAN+rVV10": -0.38, "optB88-vdW": -0.36, "rev-vdW-DF2": -0.24, "RPBE": 0.46}, "agreement": "The slab's 3 methods with dispersion agree on the sign, and span 0.14 eV, or 37% of r²SCAN+rVV10's value. RPBE, without dispersion, has the opposite sign to r²SCAN+rVV10."}, {"quantity": "reaction energy with the by-product in the gas, from the reactants apart", "eV": {"r²SCAN+rVV10": 1.0, "optB88-vdW": 0.92, "rev-vdW-DF2": 0.95, "RPBE": -0.05}, "agreement": "The slab's 3 methods with dispersion agree on the sign, and span 0.08 eV, or 8% of r²SCAN+rVV10's value. RPBE, without dispersion, has the opposite sign to r²SCAN+rVV10."}, {"quantity": "desorption energy of the by-product, which includes the surface's relaxation afterwards, with no barrier searched for", "eV": {"r²SCAN+rVV10": 1.38, "optB88-vdW": 1.27, "rev-vdW-DF2": 1.2, "RPBE": -0.51}, "agreement": "The slab's 3 methods with dispersion agree on the sign, and span 0.18 eV, or 13% of r²SCAN+rVV10's value. RPBE, without dispersion, has the opposite sign to r²SCAN+rVV10."}], "states": [{"state": "the path's start", "is": "a minimum", "energy_eV": 0.22, "lengths_Å": {"H158–C111": 2.67, "O157–H158": 0.96, "O157–W75": 3.37, "C111–W75": 2.31, "C112–W72": 2.57, "C112–W75": 2.45, "C112–W76": 2.25, "O113–W72": 2.13}, "other_bonds_since_the_reactants": "W71–O157 and W82–O101 formed, and W71–C100 and W71–H108 parted"}, {"state": "the saddle", "is": "a saddle", "energy_eV": 0.64, "lengths_Å": {"H158–C111": 1.45, "O157–H158": 1.17, "O157–W75": 3.21, "C111–W75": 2.4, "C112–W72": 2.46, "C112–W75": 2.55, "C112–W76": 2.28, "O113–W72": 2.02}, "angles_deg": {"O157–H158–C111": 148, "W75–C111–H158": 74}, "imaginary_wavenumber_per_cm": 1048, "bonded_neighbours_Å": {"W72": "O113 2.02, C112 2.46, 10 W at 2.71 to 3.22", "W75": "C111 2.40, C112 2.55, 10 W at 2.67 to 3.22", "W76": "H120 2.06, C112 2.28, 10 W at 2.58 to 3.18", "C111": "H119 1.10, C112 1.49, C110 1.54, W75 2.40", "C112": "H120 1.14, O113 1.40, C111 1.49, W76 2.28, W72 2.46, W75 2.55", "O113": "C112 1.40, W72 2.02", "O157": "H159 0.98, H158 1.17, W71 2.12", "H158": "O157 1.17"}, "bader_charges_e": {"W72": 0.45, "W75": 0.31, "W76": 0.23, "C111": -0.36, "C112": 0.13, "O113": -1.13, "O157": -1.21, "H158": 0.47}, "work_function_eV": 3.65, "dipole_e_Å": 1.14, "other_bonds_since_the_reactants": "W71–O157 and W82–O101 formed, and W71–C100 and W71–H108 parted"}, {"state": "the path's end", "is": "a minimum", "energy_eV": -0.38, "lengths_Å": {"H158–C111": 1.12, "O157–H158": 2.43, "O157–W75": 3.3, "C111–W75": 2.73, "C112–W72": 2.51, "C112–W75": 2.61, "C112–W76": 2.27, "O113–W72": 2.03}, "bonded_neighbours_Å": {"W72": "O113 2.03, C112 2.51, 10 W at 2.71 to 3.21", "W75": "C112 2.61, 10 W at 2.65 to 3.21", "W76": "H120 2.09, C112 2.27, 10 W at 2.60 to 3.16", "C111": "H119 1.09, H158 1.12, C112 1.53, C110 1.53", "C112": "H120 1.13, O113 1.40, C111 1.53, W76 2.27, W72 2.51, W75 2.61", "O113": "C112 1.40, W72 2.03", "O157": "H159 0.98, W71 1.92", "H158": "C111 1.12"}, "bader_charges_e": {"W72": 0.44, "W75": 0.17, "W76": 0.23, "C111": 0.0, "C112": 0.14, "O113": -1.13, "O157": -1.19, "H158": -0.03}, "work_function_eV": 3.61, "dipole_e_Å": 1.17, "other_bonds_since_the_reactants": "W71–O157 and W82–O101 formed, and W71–C100 and W71–H108 parted"}, {"state": "the surface after the step", "is": "a minimum", "lengths_Å": {"O157–W75": 2.13}, "bonded_neighbours_Å": {"W72": "10 W at 2.60 to 3.17", "W75": "O157 2.13, 10 W at 2.62 to 3.26", "W76": "10 W at 2.62 to 3.14", "O157": "H159 0.97, W75 2.13, W71 2.17"}, "bader_charges_e": {"W72": -0.07, "W75": 0.28, "W76": 0.01, "O157": -1.22}, "work_function_eV": 3.66, "dipole_e_Å": 1.13, "other_bonds_since_the_reactants": "W71–O157 and W82–O101 formed, and W71–H108 parted"}, {"state": "the leaving gas", "is": "a molecule of C₄H₈O", "lengths_Å": {"H158–C111": 1.1}, "bonded_neighbours_Å": {"C111": "H158 1.10, H119 1.10, C112 1.50, C110 1.52", "C112": "H120 1.11, O113 1.20, C111 1.50", "O113": "C112 1.20", "H158": "C111 1.10"}, "bader_charges_e": {"C111": 0.01, "C112": 1.07, "O113": -1.17, "H158": 0.01}, "homo_lumo_gap_eV": {"r²SCAN+rVV10": 4.53}}], "vibrations_at_its_top": {"method": "r²SCAN+rVV10, harmonic, with imaginary wavenumbers written as negative", "moving_atoms": "C4H11O2", "zero_point_energy_less_the_reactants_eV": 0.05, "wavenumbers_per_cm": [3481, 3099, 3079, 3039, 3015, 3009, 2974, 2934, 2905, 2530, 1607, 1494, 1484, 1478, 1394, 1339, 1320, 1294, 1268, 1236, 1224, 1217, 1174, 1134, 1094, 1061, 1029, 963, 937, 931, 920, 860, 829, 792, 747, 711, 578, 490, 458, 454, 349, 326, 274, 247, 215, 190, 159, 135, 93, 64, -1053]}, "positions_Å": {"the saddle": "W71 7.87 -2.22 12.74; W72 7.68 0.58 12.74; W75 10.46 -1.05 12.72; W76 10.22 1.66 12.51; C109 11.18 -1.58 17.14; C110 10.15 -0.61 16.58; C111 10.25 -0.49 15.05; C112 9.49 0.61 14.40; O113 8.13 0.70 14.70; H114 11.11 -1.65 18.22; H115 12.19 -1.25 16.89; H116 11.05 -2.58 16.72; H117 9.14 -0.93 16.87; H118 10.30 0.38 17.01; H119 11.33 -0.34 14.83; H120 9.95 1.64 14.55; O157 8.18 -1.89 14.81; H158 9.30 -1.55 14.82; H159 7.76 -1.03 15.05", "the surface after the step": "W71 7.92 -2.20 12.73; W72 7.67 0.60 12.56; W75 10.40 -1.01 12.67; W76 10.19 1.61 12.59; O157 9.25 -1.63 14.34; H159 9.01 -0.84 14.83"}, "notes_on_the_results": {"doubts": ["The path's start lies 1.03 eV above the adsorbed complex. No path up to it was converged, so a higher saddle may lie there.", "By the surface after the step, W82–O101 formed too. The energies include that."]}}], "rates": {"about": "Rates are by transition-state theory, from each named method's energies on r²SCAN+rVV10's structures, with a value for each temperature. The spread is the range of the methods' logarithms. rev-vdW-DF2 and optB88-vdW are close kin, so their agreement shows little. Gases are ideal, with their translation, rigid rotation, symmetry number and spin. Calculated vibrations are r²SCAN+rVV10's harmonic ones, of the whole molecule and of the surface's light atoms that it engages. A small imaginary one counts as real, and any under 50 cm⁻¹ is raised to that. Every site is taken to cover 0.2 nm², to match the calculated one, to ignore its neighbours and to trap each molecule that strikes it while it's empty. Desorption follows from that by detailed balance. “At once” marks a constant over kT/h, about 10¹³ s⁻¹, where this theory fails and no spread is given. A reaction's rate is how fast an unreacted site is converted for good, if that were its only reaction. A layer's group that leaves as a molecule counts as lost only once it's in the gas. The rate includes the wait for a molecule, so it can't exceed the collisions, and methods that all reach that limit may still differ on the barrier. Tunnelling, other conformers and a weakly bound molecule's free gliding are left out, so the spread isn't the whole error. These are single steps on an ideal face, and not rates of growth.", "celsius": [150, 250, 350, 450], "gas_pressure_Pa": 10, "log10_collisions_with_a_site_per_second": [4.8, 4.7, 4.7, 4.7], "the_whole_molecule": {"vibrations": "calculated", "entropy_of_adsorption_J_per_mol_K_at_250_C_and_1_bar": -167, "desorption": {"log10_prefactor_per_second_at_250_C": 17.2, "arrhenius_activation_energy_eV_at_250_C": {"r²SCAN+rVV10": 0.71, "rev-vdW-DF2": 0.54, "optB88-vdW": 0.55}, "log10_rate_constant_per_second": {"r²SCAN+rVV10": [8.7, 10.4, 11.4, 12.2], "rev-vdW-DF2": [10.8, 12.1, 12.9, "at once"], "optB88-vdW": [10.7, 12.0, 12.8, "at once"], "spread": [2.1, 1.7, 1.5, null]}}, "log10_share_of_sites_taken_if_it_did_not_react": {"r²SCAN+rVV10": [-3.9, -5.6, -6.8, -7.6], "rev-vdW-DF2": [-6.1, -7.3, -8.2, -8.8], "optB88-vdW": [-5.9, -7.2, -8.1, -8.7], "spread": [2.2, 1.7, 1.4, 1.2]}}, "reactions": [{"equation": "C₄H₇O* + H₂O → butanal + OH*", "vibrations": "calculated", "over_its_transition_state_from_the_bound_molecule": {"log10_prefactor_per_second_at_250_C": 13.1, "arrhenius_activation_energy_eV_at_250_C": {"r²SCAN+rVV10": 1.39, "rev-vdW-DF2": 1.33, "optB88-vdW": 1.33}, "log10_rate_constant_per_second": {"r²SCAN+rVV10": [-3.5, -0.4, 1.8, 3.4], "rev-vdW-DF2": [-2.8, 0.2, 2.3, 3.8], "optB88-vdW": [-2.8, 0.3, 2.3, 3.8], "spread": [0.7, 0.7, 0.5, 0.4]}}, "log10_reverse_rate_constant_per_second": {"r²SCAN+rVV10": [2.1, 4.1, 5.5, 6.5], "rev-vdW-DF2": [2.3, 4.3, 5.6, 6.6], "optB88-vdW": [1.1, 3.3, 4.8, 6.0], "spread": [1.2, 1.0, 0.8, 0.6]}, "desorption_of_its_by_product": {"log10_prefactor_per_second_at_250_C": 19.3, "arrhenius_activation_energy_eV_at_250_C": {"r²SCAN+rVV10": 1.3, "rev-vdW-DF2": 1.12, "optB88-vdW": 1.2}, "log10_rate_constant_per_second": {"r²SCAN+rVV10": [3.7, 6.7, 8.7, 10.1], "rev-vdW-DF2": [5.9, 8.5, 10.2, 11.4], "optB88-vdW": [5.0, 7.7, 9.6, 10.9], "spread": [2.2, 1.8, 1.5, 1.3]}}, "log10_chance_that_a_colliding_molecule_reacts_before_it_leaves": {"r²SCAN+rVV10": [-12.3, -10.7, -9.7, -8.9], "rev-vdW-DF2": [-13.7, -11.9, -10.6, -9.7], "optB88-vdW": [-13.5, -11.7, -10.5, -9.6], "spread": [1.4, 1.2, 0.9, 0.8]}, "log10_rate_per_site_per_second": {"r²SCAN+rVV10": [-7.5, -6.0, -5.0, -4.2], "rev-vdW-DF2": [-8.9, -7.1, -5.9, -5.0], "optB88-vdW": [-8.7, -7.0, -5.8, -4.9], "spread": [1.4, 1.1, 0.9, 0.8]}}]}, "notes_on_the_results": {"doubts": ["The layer is crowded, in that its weakest molecule gains 0.4 eV less than a lone one in r²SCAN+rVV10. Any one molecule's loss can relieve that, so a fast loss may only thin the layer."]}, "run_times": ["r²SCAN+rVV10 relaxation, with the learned potential PET-MAD choosing the steps, 5 runs (146 to 159 atoms): 152 to 598 s each on 16 vCPUs (AMD EPYC).", "r²SCAN+rVV10 single point, with a search for lower electronic states, 8 runs (146 to 159 atoms): 1,258 to 1,565 s each on 16 vCPUs (AMD EPYC).", "r²SCAN+rVV10 relaxation of a molecule in the DFT code, with the learned potential PET-MAD choosing the steps, 2 runs (3 to 13 atoms): 14 to 54 s each on 8 vCPUs (AMD EPYC).", "r²SCAN+rVV10 single point of a molecule in the DFT code, with a search for lower electronic states, 2 runs (3 to 13 atoms): 15 to 56 s each on 8 vCPUs (AMD EPYC).", "search for the step's paths with the learned potential PET-MAD and D3(BJ) (159 atoms): 4,012 s on 32 vCPUs (AMD EPYC).", "r²SCAN+rVV10 search for saddles and their ends in the DFT code, with the learned potential PET-MAD choosing the steps (159 atoms): 5,477 s on 16 vCPUs (Intel Xeon).", "anneals by molecular dynamics, and relaxations with a learned potential, and not DFT (146 atoms): 41 s on one shared H100.", "rev-vdW-DF2 single point of a molecule in the DFT code, with a search for lower electronic states, 2 runs (3 to 13 atoms): 9 to 102 s each on 8 vCPUs (AMD EPYC, Intel Xeon).", "optB88-vdW single point of a molecule in the DFT code, with a search for lower electronic states, 2 runs (3 to 13 atoms): 16 to 100 s each on 8 vCPUs (AMD EPYC, Intel Xeon).", "RPBE single point of a molecule in the DFT code, with a search for lower electronic states, 2 runs (3 to 13 atoms): 6 to 58 s each on 8 vCPUs (AMD EPYC, Intel Xeon).", "rev-vdW-DF2 single point, with a search for lower electronic states (156 atoms): 792 s on 16 vCPUs (AMD EPYC).", "optB88-vdW single point, with a search for lower electronic states (156 atoms): 755 s on 16 vCPUs (AMD EPYC).", "RPBE single point, with a search for lower electronic states (156 atoms): 801 s on 16 vCPUs (AMD EPYC).", "rev-vdW-DF2 single points on 4 structures in the DFT code, with a search for lower electronic states (159 atoms): 2,516 s on 16 vCPUs (AMD EPYC).", "optB88-vdW single points on 4 structures in the DFT code, with a search for lower electronic states (159 atoms): 2,929 s on 16 vCPUs (AMD EPYC).", "RPBE single points on 4 structures in the DFT code, with a search for lower electronic states (159 atoms): 2,486 s on 16 vCPUs (AMD EPYC).", "r²SCAN+rVV10 force constants by finite differences in the DFT code, 8 runs (146 to 159 atoms): 1,581 to 5,702 s each on 16 vCPUs (AMD EPYC, Intel Xeon).", "r²SCAN+rVV10 force constants by finite differences in the DFT code, 2 runs (3 to 13 atoms): 57 to 560 s each on 8 vCPUs (AMD EPYC)."]}